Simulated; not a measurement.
{"formula": "Au2Zn8In", "space_group": "C2/m", "property": "orbital make-up of the electronic states", "method": {"name": "r²SCAN, with Löwdin's projections of the states", "program": "our DFT code", "known_error": "In our tests on 61 crystals, our DFT code and VASP agreed within 0.05 eV on a centre and 1 point on a share nine times in ten, but another choice of orbitals often changes a share by 10 to 60% of itself, and typically moves a centre by 0.1 eV, or by 0.3 for an early metal's d and 0.7 for a metal's p."}, "notes": ["Our DFT code projects the states on free atoms' orbitals, made orthogonal by Löwdin's method, and our own script averages over energy, so counts and shares are approximate.", "A shell's centre is the mean energy of the middle 80% of its filled states, over all its element's atoms, and its marks are the means around their 10% and 90% points. Its count includes its share of the bonds, so a formally empty shell has one too.", "In our tests against measurement (in arXiv:1505.05245 and arXiv:2007.11150), r²SCAN put the d states of Zn and Cd 1.6 to 3.2 eV too high.", "Energies are from the Fermi level, and states are counted down to −12 eV, or −17 for Zn 3d, In 5s and In 5p. A shell may have gaps between its marks, so its centre is a mean and needn't be a level. Weight in a distant band can pull a mark far out, and the centre too.", "Densities of states are of both spins, and are converged to about 5%, except beside narrow peaks and in dips. Those at the Fermi level are averaged over about 0.1 eV, so beside a steep edge they take in its tail.", "These states are calculated without spin–orbit coupling, which would split Au 5d and In 5p."], "caution": "Some of these results are doubtful; see the notes after them.", "values": {"filled_shells": {"Au 5d": {"electrons_per_atom": 9.8, "centre_eV": -5.41, "lower_mark_eV": -7.4, "upper_mark_eV": -4.2}, "Zn 3d": {"electrons_per_atom": 10.0, "centre_eV": -7.83, "lower_mark_eV": -8.4, "upper_mark_eV": -7.2}, "In 5s": {"electrons_per_atom": 1.6, "centre_eV": -5.71, "lower_mark_eV": -9.0, "upper_mark_eV": -1.5}, "In 5p": {"electrons_per_atom": 3.1, "centre_eV": -3.6, "lower_mark_eV": -7.9, "upper_mark_eV": -0.7}}, "states_at_the_fermi_level_per_eV_per_atom": 0.24, "mean_states_per_eV_per_atom_in_ranges_from_the_fermi_level": {"−1.5 to 0 eV": 0.28, "−0.3 to 0 eV": 0.26, "0 to 0.3 eV": 0.24, "0 to 1.5 eV": 0.27}, "shares_at_the_fermi_level_percent": {"In 5p": 12, "In 5s": 4, "Au 5d": 4, "Zn 3d": 2, "the rest": 79}, "states_at_the_fermi_level_per_eV_per_atom_of_its_element": {"Au 5d": 0.048, "Zn 3d": 0.005, "In 5s": 0.1, "In 5p": 0.32}}, "structure": {"cell": {"a": 12.657, "b": 5.717, "c": 5.174, "beta": 99.56}, "sites": [["Au", "4i", 0.244, 0, 0.2854], ["Zn", "4i", 0.2484, 0, 0.7951], ["Zn", "4i", 0.4319, 0, 0.1413], ["Zn", "8j", 0.0924, 0.2533, 0.4387], ["In", "2a", 0, 0, 0]], "relaxed_in": "r²SCAN", "starting_structure": "a calculated one from the Alexandria database"}, "ground_state": {"method": "r²SCAN", "program": "our DFT code", "energy_above_hull_meV_per_atom": 109, "magnetic_order": "none"}, "notes_on_the_results": {"notes": ["Within 1.5 eV of the Fermi level the density of states, per eV and atom and averaged over about 0.1 eV, is highest (0.34) at −1.40 eV. Within 1.5 eV of the Fermi level it is lowest (0.22) at −0.65 eV.", "The rest of the states lies in shells that aren't named, such as most elements' outer s, or in no orbital, as between the atoms. At the Fermi level it is so large that the named shells are a poor description. Most metals' empty p shells aren't projected on, so their neighbours' counts and shares take in part of that weight."]}, "run_times": {"this_property": ["Our DFT code, r²SCAN single point with density of states (11 atoms, 7×7×7 k-mesh, 13×13×13 k-mesh for the density of states): 42 s on 16 vCPUs (AMD EPYC)."]}}